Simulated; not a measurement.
{"formula": "Y4Ni3Ag", "space_group": "Pmm2", "property": "plasma frequency and Fermi velocity", "method": {"name": "r²SCAN", "program": "The DFT code and BoltzTraP2 26.3.1", "known_error": "In our tests on 28 metals, its plasma frequencies missed the measured ones by 13% in the median and were mostly too high, most of all in the magnets Fe and FeSn, at 1.7 and 2.6 times the measured."}, "notes": ["BoltzTraP2 interpolated the bands from 1375 irreducible k-points. The sums over the Fermi surface are at 300 K, without spin–orbit coupling. The plasma frequency is Drude's, unscreened. All electrons are taken to have one mean free path λ, which isn't calculated. Correlations that make electrons heavier are left out."], "values": {"plasma_frequency_eV": 3.97, "rms_fermi_velocity_1e5_m_per_s": 4.29, "resistivity_times_mean_free_path_1e-16_ohm_m2": 14.2, "lowest_plasma_frequency_eV": 2.56, "highest_plasma_frequency_eV": 4.8, "resistivity_times_mean_free_path_along_best_axis_1e-16_ohm_m2": 9.81, "resistivity_times_mean_free_path_along_worst_axis_1e-16_ohm_m2": 34.2}, "structure": {"cell": {"a": 3.757, "b": 4.4, "c": 10.232}, "sites": [["Y", "1a", 0, 0, 0], ["Y", "1b", 0, 0.5, 0.2981], ["Y", "1c", 0.5, 0, 0.508], ["Y", "1d", 0.5, 0.5, 0.7705], ["Ni", "1a", 0, 0, 0.7138], ["Ni", "1b", 0, 0.5, 0.573], ["Ni", "1c", 0.5, 0, 0.2244], ["Ag", "1d", 0.5, 0.5, 0.0714]], "relaxed_in": "r²SCAN", "starting_structure": "a calculated one from the Alexandria database"}, "ground_state": {"method": "r²SCAN", "program": "dft", "energy_above_hull_meV_per_atom": 35, "magnetic_order": "none"}, "notes_on_the_results": {"notes": ["The plasma frequency is 4.80 eV along b, 4.20 along a and 2.56 along c, with a root mean square of 3.97. On their own k-mesh, these sums have 0.69 states per eV and atom at the Fermi level.", "The resistivity times λ is 9.81 × 10⁻¹⁶ Ω m² along b, 12.5 along a and 34.2 along c, with a harmonic mean of 14.2."]}, "run_times": {"this_property": ["r²SCAN single point with band energies (8 atoms, 252 k-points, bands at 90 k-points): 27 s on 4 vCPUs (AMD EPYC).", "r²SCAN single point with band energies, 6 runs (8 atoms, 252 k-points): from 11 s (bands at 225 k-points) to 43 s (bands at 1,375 k-points) on 16 vCPUs (AMD EPYC), summing to 2.5 min.", "BoltzTraP2, band interpolation and Boltzmann transport, 4 runs (8 atoms, 6 bands): from 3 s (90 irreducible k-points) to 10 s (1,375 irreducible k-points) on 4 vCPUs (Intel Xeon), summing to 21 s.", "Together these used 44 vCPU-minutes."]}}